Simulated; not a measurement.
{"molecule": "SbCl2(SMe)", "what": "The cross section and rate for the ionisation of dichloro(methanethiolato)antimony by electrons, with its polarisability, in the gas", "formula": "CH3Cl2SSb", "ligands": {"SMe": "methanethiolato"}, "about": "Each species is calculated as one molecule in vacuum, in its lowest form found. Molecules are chosen to fill series, and some have never been made.", "series": ["The ions of MCl2(SMe), in the gas", "The ions of Sb(SMe)X2, in the gas", "The ions of SbCl2X, in the gas", "The ions of SbCl₃₋ₙ(SMe)ₙ, in the gas"], "method": {"structure": "The lowest form found of the neutral, a singlet, from starts that the learned potential OrbMol-v2 proposed. It was relaxed in ωB97X-D3(BJ), in PySCF.", "cross_section": "The binary-encounter-Bethe (BEB) model of Kim and Rudd (Phys. Rev. A 50, 3954), a formula with no fitted constant, on the binding and kinetic energies of Hartree–Fock orbitals from PySCF 2.15.1. Those are in def2-TZVP. The level with the largest share (95%) of the orbital that ωB97X-D3(BJ)'s ion lacks is moved to ωB97M-V's vertical ionisation energy, as is any that lies above that, and the others keep Hartree–Fock's energies, which are often too deep. The rates depend strongly on those levels, so they're rougher than the peak. It's the total over all the ions that a collision gives, but leaves out excitation followed by autoionisation. Orbitals of like energies are listed together. Atoms beyond Ne have that basis uncontracted, and SBKJC core potentials, after Huo and Kim (Chem. Phys. Lett. 319, 576). Ionisation from those cores is left out.", "on_G₀W₀'s_levels": "The same sum, on ωB97X-D3(BJ)'s orbitals in that basis, with their binding energies from PySCF's G₀W₀ (density-fitted, by analytic continuation), and with no level moved. Each estimates a band of the photoelectron spectrum, without spin–orbit coupling, though beyond about 20 eV a real band often breaks up into satellites. Levels that DFT puts deeper than 40 eV only keep DFT's energies, and are marked so. A level's make-up is Löwdin's, in the free atoms' orbitals.", "dipole_and_polarisability": "ωB97M-V without its VV10 term, in PySCF, with all electrons in x2c-TZVPPall and diffuse functions. The polarisability is the electronic part alone, from the dipole in small static fields."}, "checks_against_measurements": ["On 13 measured peak cross sections of main-group molecules (etchants, CO2 and halides of Si, Ga, Ge and Sn), BEB on Hartree–Fock's levels is off by a mean of 1.54 Å² (20.6%), and it misses the limits that were set beforehand (20% in values, 50% in their differences, and 85% of those with the right sign). Its mean signed error is -9.8%, and its largest is 3.71 Å². Its differences between related molecules are 38% off, and 10 of the 11 that are clearly not zero have the right sign. On those 13, BEB on G₀W₀'s levels is off by 22.7%, and misses the limits too. On 7 more (alcohols, oxides of nitrogen and C2H2), which are too few to judge, the two are off by 12.5% and 20.6%, or 16.1% and 19.5% with a rough value for SiMe4.", "The rates, and the cross sections away from the peak, aren't checked.", "On 240 measured photoelectron bands up to 20 eV, of 50 small closed-shell molecules with no metal (matched in order), G₀W₀ is off by a mean of 0.24 eV (1.6%) and at most 1.0 eV, which passes the limit of 3% that was set beforehand. On 58 measured first bands of closed shells, many with heavy atoms, G₀W₀ is off by a mean of 0.15 eV (1.3%) and at most 0.5 eV, which passes the limit of 3% that was set beforehand. Radicals' aren't checked.", "On 16 measured polarisabilities (of hydrides, halides, three metallocenes and OsO4), ωB97M-V is off by a mean of 0.31 Å³ (3.6%), which passes the limit of 6% that was set beforehand, as do its trends. It had no case like this one, so this counts as unchecked."], "vertical_ionisation_energy_eV": {"ωB97M-V": 9.46, "PBE0-D3(BJ)": 9.33, "r²SCAN-D4": 9.27, "B2GP-PLYP-D3(BJ)": 9.42, "CCSD(T)": 9.53}, "Hartree–Fock_orbitals_[binding_eV,kinetic_eV,electrons]": [[10.3, 18.0, 2], [10.3, 20.3, 2, "moved to the ionisation energy"], [11.9, 22.1, 2], [12.3, 24.3, 2], [12.7, 23.5, 2], [13.4, 21.6, 4], [14.5, 21.1, 4], [16.5, 24.4, 4], [19.4, 14.7, 2], [23.9, 22.4, 2], [28.5, 22.6, 2], [29.2, 14.6, 2], [30.1, 12.8, 2], [306.6, 435.9, 2]], "BEB_cross_section_Å²": {"10 eV": 0.105, "12 eV": 0.8, "15 eV": 2.88, "20 eV": 6.96, "30 eV": 12.3, "50 eV": 16.2, "70 eV": 16.6, "100 eV": 15.8, "200 eV": 12.0, "500 eV": 6.75, "1000 eV": 4.03}, "its_peak": {"eV": 66, "Å²": 16.7}, "BEB_rate_coefficient_for_Maxwellian_electrons_m³_per_s": {"kT = 2 eV": {"value": 4.8e-16, "with_the_methods'_highest_and_lowest_ionisation_energies": [4.7e-16, 5.1e-16]}, "kT = 3 eV": {"value": 3.9e-15, "with_the_methods'_highest_and_lowest_ionisation_energies": [3.8e-15, 4e-15]}, "kT = 5 eV": {"value": 2.5e-14, "with_the_methods'_highest_and_lowest_ionisation_energies": [2.5e-14, 2.5e-14]}, "kT = 10 eV": {"value": 1.2e-13, "with_the_methods'_highest_and_lowest_ionisation_energies": [1.2e-13, 1.3e-13]}}, "on_G₀W₀'s_levels": {"G₀W₀_levels_[binding_eV,kinetic_eV,electrons,make-up]": [[9.7, 20.8, 2, "84% S 3p"], [10.1, 19.3, 2, "30% Cl 3p, 28% Sb 5p"], [11.4, 23.6, 4, "76% Cl 3p"], [11.8, 23.7, 2, "96% Cl 3p"], [12.5, 21.5, 4, "66% Cl 3p"], [13.6, 20.6, 2, "74% Cl 3p"], [13.7, 21.9, 2, "29% S 3p, 23% C 2p"], [15.3, 24.2, 4, "53% C 2p, 29% H 1s"], [17.7, 15.3, 2, "39% Sb 5s, 21% Cl 3p"], [21.0, 23.5, 2, "26% S 3s, 21% C 2s"], [24.4, 21.9, 2, "33% S 3s, 28% C 2s"], [24.7, 14.8, 2, "91% Cl 3s"], [25.5, 12.6, 2, "69% Cl 3s"], [280.5, 435.5, 2, "99% C 1s", "DFT's"]], "BEB_cross_section_Å²": {"10 eV": 0.0568, "12 eV": 0.917, "15 eV": 3.57, "20 eV": 8.17, "30 eV": 14.1, "50 eV": 18.1, "70 eV": 18.5, "100 eV": 17.3, "200 eV": 13.0, "500 eV": 7.32, "1000 eV": 4.35}, "its_peak": {"eV": 64, "Å²": 18.5}, "BEB_rate_coefficient_for_Maxwellian_electrons_m³_per_s": {"kT = 2 eV": 5.6e-16, "kT = 3 eV": 4.6e-15, "kT = 5 eV": 2.9e-14, "kT = 10 eV": 1.4e-13}, "agreement": "Its first level, at 9.68 eV, is 2% above ωB97M-V's vertical ionisation energy. Its peak is 11% above that on Hartree–Fock's levels, and its rate at kT = 3 eV is 18% above theirs."}, "in_ωB97M-V": {"dipole_moment_D": 1.29, "mean_polarisability_Å³": 15.3}, "atoms_in_ωB97X-D3(BJ)_Å": "Sb 0.000 0.000 0.000; Cl 0.123 -0.867 2.167; Cl 0.002 2.237 0.679; C 3.097 0.544 0.894; S 2.289 -0.178 -0.559; H 2.859 -0.031 1.786; H 2.793 1.581 1.020; H 4.169 0.498 0.704", "run_times": ["ωB97X-D3(BJ) relaxations of a neutral species, with its vibrations, and its single points in four functionals and with spin–orbit coupling, and its ions at that structure, its Hartree–Fock orbitals and its dipole in small fields, in PySCF (8 atoms): 562 s on 8 vCPUs (Intel Xeon).", "ωB97X-D3(BJ) single points of a neutral and its cation, with the neutral's Hartree–Fock orbitals and G0W0 levels, in PySCF (8 atoms): 89 s on 4 vCPUs (AMD EPYC)."]}